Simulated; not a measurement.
{"formula": "NaPuO3", "space_group": "Pnma", "property": "orbital make-up of the electronic states", "method": {"name": "r²SCAN+U (U = 1 eV on Pu), with Löwdin's projections of the states", "program": "dft", "known_error": "We haven't tested it with a U on an f shell, and without a U another choice of orbitals often changes a share by 10 to 60% of itself, and typically moves a centre by 0.1 eV, or by 0.3 for an early metal's d and 0.7 for a metal's p."}, "notes": ["The DFT code projects the states on free atoms' orbitals, made orthogonal by Löwdin's method, and our own script averages over energy, so counts and shares are approximate.", "A shell's centre is the mean energy of the middle 80% of its filled states, over all its element's atoms, and its marks are the means around their 10% and 90% points. Its count includes its share of the bonds, so a formally empty shell has one too.", "What a shell has below the lowest energy that is counted, as in the 2s bands of N, O and F, is left out, so its count can be short.", "Energies are from the valence-band top, and states are counted down to −12 eV. A shell may have gaps between its marks, so its centre is a mean and needn't be a level. Weight in a distant band can pull a mark far out, and the centre too.", "The U lowers the filled states of the shell that it acts on and raises the empty ones, so these figures depend on its size.", "In reality the 5f states of Pu are much changed by spin–orbit coupling and by correlation, which are left out, so their figures are only a rough guide.", "The shares of the highest filled and the lowest empty state are means over any states that are degenerate with them. Those within 0.3 eV can differ, since a flatter band nearby can outweigh that state.", "The rest of the states lies in shells that aren't named, such as most elements' outer s, or in no orbital, as between the atoms. Most metals' empty p shells aren't projected on, so their neighbours' counts and shares take in part of that weight.", "The d shell of Pu is wide enough to take in part of the neighbours' states, so its weight in the filled states can be too high.", "The remaining notes are on the crystal's structure and ground state.", "r²SCAN+U can choose the wrong magnetic order, or give one to a crystal that really has none."], "caution": "The crystal's structure or ground state is in some doubt; see the notes after the results.", "values": {"filled_shells": {"Pu 6d": {"electrons_per_atom": 1.5, "centre_eV": -3.65, "lower_mark_eV": -4.5, "upper_mark_eV": -2.1}, "Pu 5f": {"electrons_per_atom": 4.6, "centre_eV": -2.07, "lower_mark_eV": -3.5, "upper_mark_eV": -0.7}, "O 2p": {"electrons_per_atom": 4.7, "centre_eV": -2.67, "lower_mark_eV": -4.2, "upper_mark_eV": -1.1}}, "shares_within_0.3_eV_of_the_valence_band_top_percent": {"O 2p": 52, "Pu 5f": 44, "Pu 6d": 1, "the rest": 3}, "shares_within_0.3_eV_of_the_conduction_band_bottom_percent": {"Pu 5f": 84, "O 2p": 11, "Pu 6d": 1, "the rest": 5}, "shares_of_the_highest_filled_state_percent": {"O 2p": 54, "Pu 5f": 43, "the rest": 3}, "shares_of_the_lowest_empty_state_percent": {"Pu 5f": 88, "O 2p": 7, "the rest": 5}, "other_spins_edge_below_the_valence_band_top_eV": 1.04, "other_spins_edge_above_the_conduction_band_bottom_eV": 0.98, "top_and_bottom_have_opposite_spins": false}, "structure": {"cell": {"a": 5.85, "b": 8.197, "c": 5.723}, "sites": [["Na", "4c", 0.0383, 0.25, 0.4905], ["Pu", "4a", 0, 0, 0], ["O", "4c", 0.4579, 0.25, 0.601], ["O", "8d", 0.2066, 0.5554, 0.6931]], "relaxed_in": "r²SCAN+U (U = 1 eV on Pu)", "starting_structure": "a calculated one from the Open Quantum Materials Database"}, "ground_state": {"method": "r²SCAN+U", "program": "dft", "energy_above_hull_meV_per_atom": 70, "magnetic_order": "ferromagnetic"}, "notes_on_the_results": {"notes": ["The remaining notes are on the crystal's structure and ground state.", "The ground state's moments on plutonium are the spins alone, without the orbital moments that spin–orbit coupling brings. The real moments on plutonium, and their order, may be quite different, or they may vanish.", "The gap depends on the magnetic order: on the k-points of the final runs in r²SCAN+U, an order with opposed spins at +7.1 meV per Pu has a gap about 0.5 eV wider than the given order's.", "The electrons with a U may settle in several states, and this is the lowest that a search found in this cell."]}, "run_times": {"this_property": ["r²SCAN+U single point with density of states (20 atoms, 100 k-points, 700-point k-mesh for the density of states, spin-polarised): 3.7 min on 16 vCPUs (Intel Xeon)."]}}